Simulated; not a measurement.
{"formula": "MgAg2Zn10", "space_group": "Fmmm", "property": "optical response and colour of a metal", "method": {"name": "r²SCAN", "program": "dft", "known_error": "In our tests on 21 metals, its reflectance near 633 nm missed the measured one by 4 percentage points in the median, but by 19 to 28 in copper, TiN and AuAl₂, and in an earlier test by 38 in VN."}, "notes": ["The spectrum is that of independent particles, without local fields or spin–orbit coupling. The free electrons' damping isn't calculated, but taken as 0.1 eV. The transitions between bands are smeared by 0.1 eV, and their lifetimes, which would smooth peaks and dips, are left out.", "A reflectance is a flat surface's at normal incidence, and the colour is that of its mirror reflection in daylight. They and ε are means over polarisations. The film is free-standing and has that mean ε, and the sunlight is AM1.5G. The sphere is far smaller than the wavelength, and a value for a range is a mean over photon energy.", "The lowest plasmon is taken as the first energy at which ε₁ rises through zero with an ε₂ under 2, or under 5 if that zero is sharp. The strongest peak of energy loss can lie far higher. Over 8 eV ε₁ often grazes zero, so the plasmon can be many eV wide, and another zero could have counted. Its energy hasn't been tested against measurement."], "structure": {"cell": {"a": 5.38, "b": 12.212, "c": 12.49}, "sites": [["Mg", "4a", 0, 0, 0], ["Ag", "8e", 0.25, 0.25, 0], ["Zn", "8d", 0.25, 0, 0.25], ["Zn", "16m", 0, 0.1072, 0.3864], ["Zn", "16m", 0, 0.1749, 0.1779]], "relaxed_in": "r²SCAN", "starting_structure": "a calculated one from the Alexandria database"}, "values": {"unscreened_plasma_energy_of_free_electrons_eV": 6.31, "least_unscreened_plasma_energy_over_polarisations_eV": 5.62, "polarisation_of_plasmon_and_onset": "along a", "lowest_plasmon_eV": 10.72, "interband_onset_eV": null, "reflectance_percent": {"450 nm": 78, "550 nm": 79, "633 nm": 80, "650 nm": 80}, "permittivity_at_633_nm": {"ε1": -27, "ε2": 24}, "interband_ε2": {"0.5 eV": 123, "0.75 eV": 108, "1 eV": 71, "1.25 eV": 52, "1.5 eV": 43, "2 eV": 23, "3 eV": 9.7, "5 eV": 2.2}, "plasmonic_quality_−ε1/ε2_at_633_nm": 1.1, "colour_CIELAB": {"L*": 91, "a*": 0, "b*": 0, "C*": 0}, "sunlight_absorbed_by_an_opaque_piece_percent": 20, "daylight_through_a_10_nm_film_percent": 15, "width_of_hyperbolic_range_eV": 0.0, "absorption_of_a_small_sphere_in_water_um2_per_um3": {"400 to 700 nm": 7.9, "700 to 1350 nm": 1.9}, "mean_interband_ε2_from_800_to_2500_nm": 77}, "ground_state": {"method": "r²SCAN", "program": "dft", "energy_above_hull_meV_per_atom": 71, "magnetic_order": "none"}, "notes_on_the_results": {"notes": ["The free electrons' plasma energy is 6.31 eV (7.1 along a, 5.6 along b and 6.1 along c). The plasmon is given for light polarised along a, where the crystal conducts best. With the transitions between bands, the lowest plasmon lies at 10.72 eV, where that polarisation's ε₁ rises through zero and ε₂, with the free electrons' part, is 0.99.", "For light polarised along a, the ε₂ of the transitions between bands is already over 1 at 0.3 eV, the lowest energy that is looked at, so no onset is given. A clear window, in which it stays under 1 just above the plasmon, is looked for only where the plasmon lies under 5 eV.", "At 633 nm, depending on the polarisation, it reflects 85% along a, 77% along b and 77% along c, a contrast of 8 points.", "The absorption of a small sphere of it in water has no strong, clear peak between 0.5 and 5 eV, but rises to 157 μm² per μm³ by 5 eV. The sphere's plasmon needs ε₁ near −3.5 and a small ε₂."]}, "run_times": {"this_property": ["r²SCAN single point with independent-particle optics (13 atoms, 375 k-points, 148 bands, k·p interpolation between the k-points): 1.9 min on 4 vCPUs (AMD EPYC)."]}}